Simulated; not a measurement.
{"formula": "MgMo2O2(PO4)2", "space_group": "P-1", "property": "electric field gradients and quadrupole couplings", "method": {"name": "r²SCAN+U (U = 2.7 eV on Mo)", "program": "dft", "known_error": "In our tests on 74 crystals, none a known magnet or with a U, 83 quadrupole couplings lay typically 10% from the measured ones, but small ones can be far off, and in four salts with nearly degenerate d orbitals Fe's Mössbauer splittings were mostly 1.6 to 3 times too large."}, "notes": ["The gradients are for atoms at rest. Vzz is the tensor's principal value of largest size. A coupling is the size of eQVzz/h, for the isotope's tabulated quadrupole moment Q (Stone, IAEA, INDC(NDS)-0833, 2021). A site's number counts its element's sites in the structure's order.", "The gradients are those of the magnetic state, whose order, uneven filling of the orbitals or slight distortion can give a site a gradient or an asymmetry that the structure's symmetry forbids. Where it makes a site's atoms differ, the largest is given. An NQR line leaves out the hyperfine field of that order, which would split it.", "The remaining notes are on the crystal's structure and ground state.", "The gap in r²SCAN+U may be too narrow, but a U on Mo or W can also open a gap in a crystal that is really a metal.", "r²SCAN+U can choose the wrong magnetic order, or give one to a crystal that really has none."], "caution": "Some of these results are doubtful; see the notes after them.", "values": {"sites": {"Mg": {"Vzz_1e21_V_per_m2": 0.56, "asymmetry": 0.25, "Vzz_axis": "at 86° to its shortest bond (to O)", "isotope": "25Mg", "quadrupole_coupling_size_MHz": 2.7, "highest_NQR_line_MHz": 0.798}, "Mo1": {"Vzz_1e21_V_per_m2": -13.4, "asymmetry": 0.11, "isotope": "95Mo", "quadrupole_coupling_size_MHz": 7.11, "highest_NQR_line_MHz": 2.13}, "Mo2": {"Vzz_1e21_V_per_m2": -4.16, "asymmetry": 0.8, "isotope": "95Mo", "quadrupole_coupling_size_MHz": 2.21, "highest_NQR_line_MHz": 0.604}, "P": {"Vzz_1e21_V_per_m2": 1.36, "asymmetry": 0.73}, "O1": {"Vzz_1e21_V_per_m2": 2.21, "asymmetry": 0.41, "isotope": "17O", "quadrupole_coupling_size_MHz": 1.37, "highest_NQR_line_MHz": 0.398}, "O2": {"Vzz_1e21_V_per_m2": 9.73, "asymmetry": 0.45, "isotope": "17O", "quadrupole_coupling_size_MHz": 6.02, "highest_NQR_line_MHz": 1.74}, "O3": {"Vzz_1e21_V_per_m2": 10.7, "asymmetry": 0.08, "isotope": "17O", "quadrupole_coupling_size_MHz": 6.64, "highest_NQR_line_MHz": 1.99}, "O4": {"Vzz_1e21_V_per_m2": 11.1, "asymmetry": 0.17, "isotope": "17O", "quadrupole_coupling_size_MHz": 6.88, "highest_NQR_line_MHz": 2.05}, "O5": {"Vzz_1e21_V_per_m2": 9.96, "asymmetry": 0.5, "isotope": "17O", "quadrupole_coupling_size_MHz": 6.17, "highest_NQR_line_MHz": 1.77}}}, "structure": {"cell": {"a": 5.152, "b": 5.559, "c": 7.349, "alpha": 113.13, "beta": 110.57, "gamma": 88.77}, "sites": [["Mg", "1a", 0, 0, 0], ["Mo", "1b", 0, 0, 0.5], ["Mo", "1c", 0, 0.5, 0], ["P", "2i", 0.3665, 0.6088, 0.736], ["O", "2i", 0.052, 0.8734, 0.2431], ["O", "2i", 0.2372, 0.7087, 0.9104], ["O", "2i", 0.3089, 0.3078, 0.6261], ["O", "2i", 0.2585, 0.7485, 0.5882], ["O", "2i", 0.3128, 0.3165, 0.1563]], "relaxed_in": "r²SCAN+U (U = 2.7 eV on Mo)", "starting_structure": "a calculated one from the Materials Project"}, "ground_state": {"method": "r²SCAN+U", "program": "dft", "energy_above_hull_meV_per_atom": 36, "magnetic_order": "antiferromagnetic"}, "notes_on_the_results": {"notes": ["Where the asymmetry is near 1, Vzz's sign and axis say little.", "The remaining notes are on the crystal's structure and ground state.", "The crystal's relaxation moved far from the starting structure.", "The electrons with a U may settle in several states, and this is the lowest that a search found in this cell."]}, "run_times": {"this_property": ["r²SCAN+U single point with electric field gradients (30 atoms, 120 k-points, spin-polarised): 34 s on 16 vCPUs (AMD EPYC)."]}}